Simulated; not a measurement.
{"formula": "NH4Eu(SO4)2", "space_group": "P2_1/c", "property": "band gap", "method": {"name": "HSE06, without phonons or spin–orbit coupling", "program": "dft", "known_error": "We have no test on trivalent europium, whose empty 4f level may set the gap, and in our tests on three chalcogenides of divalent europium, whose gaps start from 4f levels, HSE06 was 1 to 1.5 eV narrower than the measured gap."}, "notes": ["The least direct gap is taken within one spin.", "HSE06 with spin–orbit coupling isn't set up here for magnets.", "Spin–orbit coupling, which is left out, splits a partly filled f shell, and may change this gap markedly.", "Coordinates of k are in the reciprocal axes of the conventional cell.", "The remaining notes are on the crystal's structure and ground state.", "r²SCAN puts Eu's filled 4f levels too high, which narrows the gap of a compound of divalent Eu or closes it, and its volume can be 5% too small. It also binds trivalent Eu too weakly, by about 0.6 eV for each Eu atom beyond its usual error, in our test against measurement.", "r²SCAN+rVV10 can choose the wrong magnetic order, or give one to a crystal that really has none."], "caution": "The crystal's structure or ground state is in some doubt; see the notes after the results.", "structure": {"cell": {"a": 8.694, "b": 7.09, "c": 10.661, "beta": 91.76}, "sites": [["N", "4e", 0.0695, 0.1483, 0.3408], ["H", "4e", 0.0174, 0.6018, 0.1047], ["H", "4e", 0.0322, 0.138, 0.2487], ["H", "4e", 0.0927, 0.2133, 0.8631], ["H", "4e", 0.1653, 0.0667, 0.3549], ["Eu", "4e", 0.4458, 0.6719, 0.6519], ["S", "4e", 0.2317, 0.6655, 0.4165], ["S", "4e", 0.3212, 0.1681, 0.6117], ["O", "4e", 0.1031, 0.5467, 0.3777], ["O", "4e", 0.1556, 0.1537, 0.6067], ["O", "4e", 0.2078, 0.7383, 0.0382], ["O", "4e", 0.2658, 0.6918, 0.8195], ["O", "4e", 0.3716, 0.1619, 0.188], ["O", "4e", 0.3728, 0.549, 0.4449], ["O", "4e", 0.3857, 0.1697, 0.4857], ["O", "4e", 0.3968, 0.01, 0.6854]], "relaxed_in": "r²SCAN+rVV10", "starting_structure": "a measured one from the Crystallography Open Database"}, "values": {"band_gap_eV": 2.82, "gap_type": "indirect, but nearly direct", "valence_top_at": "zone-boundary point k = (0.5, 0, 0)", "conduction_bottom_at": "zone-boundary point k = (0.5, 0.5, 0)", "least_direct_gap_eV": 2.84, "least_direct_gap_at": "zone-boundary point k = (0.5, 0, 0)", "band_gap_with_spin_orbit_eV": null}, "ground_state": {"method": "r²SCAN+rVV10", "program": "dft", "energy_above_hull_meV_per_atom": 0, "band_gap_eV": 0.54, "magnetic_order": "ferromagnetic", "kind_of_order_is_decided_in_this_method": false}, "notes_on_the_results": {"notes": ["Both edges belong to the majority spin.", "The remaining notes are on the crystal's structure and ground state.", "Its Eu has a moment of about 6 μB, which marks it as trivalent, or nearly so. The real trivalent ion has no moment in its ground state, since its orbital moment, which is left out here, cancels its spin. r²SCAN+rVV10 also puts its one empty majority-spin 4f level at or just above the Fermi level, which closes any real gap or makes it far too narrow.", "The magnetic order is undecided, since the lowest states are too close to rank with confidence."]}, "run_times": {"this_property": ["HSE06 single point with band energies (64 atoms, 12 k-points, bands at 7 k-points, spin-polarised): 2.0 min on 32 vCPUs (AMD EPYC)."]}}